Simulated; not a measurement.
{"formula": "NdMg2", "space_group": "Fd-3m", "property": "Bader charges", "method": {"name": "r²SCAN, with Bader's analysis of the density", "program": "our DFT code", "known_error": "In our tests on ten compounds of lanthanides with 4f in the core, our DFT code's charge on the lanthanide was 0.03 to 0.08 e higher than VASP's, and no other element's differed by more."}, "notes": ["A Bader charge is not an oxidation state: in a salt it's usually smaller, and in an alloy it also counts how the atoms share the space.", "Our own script averages the atoms' charges, and gives any maximum of the density on a bond between two like atoms of a non-metal or metalloid to those atoms.", "Electrons between the atoms, as in an electride, count as an atom's unless the density has a maximum there.", "The remaining notes are on the crystal's structure and ground state.", "Nd is calculated as trivalent, with its 4f electrons held in the core, so their moment and levels are left out. Its PAW file is pslibrary's, regenerated with an added f projector that was set by agreement with VASP."], "structure": {"origin_choice": 2, "cell": {"a": 8.677}, "sites": [["Nd", "8a", 0.125, 0.125, 0.125], ["Mg", "16d", 0.5, 0.5, 0.5]], "relaxed_in": "r²SCAN", "starting_structure": "a measured one from the Crystallography Open Database"}, "values": {"mean_charges_e": {"Nd": 0.78, "Mg": -0.39}, "mean_basin_volumes_Å3": {"Nd": 29.9, "Mg": 25.9}}, "ground_state": {"method": "r²SCAN", "program": "our DFT code", "energy_above_hull_meV_per_atom": 8, "magnetic_order_without_4f_moments": "none"}, "run_times": {"this_property": ["Our DFT code, r²SCAN single point with Bader charges (6 atoms, 8×8×8 k-mesh): 14 s on 4 vCPUs (AMD EPYC)."]}}